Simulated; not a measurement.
{"formula": "ScFe3Ge2", "space_group": "P6_3/mmc", "property": "plasma frequency and Fermi velocity", "method": {"name": "r²SCAN", "program": "The DFT code and BoltzTraP2 26.3.1", "known_error": "In our tests on 28 metals, its plasma frequencies missed the measured ones by 13% in the median and were mostly too high, most of all in the magnets Fe and FeSn, at 1.7 and 2.6 times the measured."}, "notes": ["BoltzTraP2 interpolated the bands from 648 irreducible k-points. The sums over the Fermi surface are at 300 K, without spin–orbit coupling. The plasma frequency is Drude's, unscreened. All electrons are taken to have one mean free path λ, which isn't calculated. Correlations that make electrons heavier are left out.", "These are the figures of the magnetic order that is given, and can change much with that order.", "The remaining notes are on the crystal's structure and ground state.", "r²SCAN puts the magnetic metals Cr, Fe and Co too low in energy beside many of their compounds, so one that has been made can seem unstable, most of all where that element is among its competing phases.", "r²SCAN can give a metal moments that are too large, or that the real one lacks, and can choose the wrong order."], "caution": "The crystal's structure or ground state is in some doubt; see the notes after the results.", "values": {"plasma_frequency_eV": 4.05, "rms_fermi_velocity_1e5_m_per_s": 3.93, "resistivity_times_mean_free_path_1e-16_ohm_m2": 13.5, "lowest_plasma_frequency_eV": 3.8, "highest_plasma_frequency_eV": 4.17, "resistivity_times_mean_free_path_along_best_axis_1e-16_ohm_m2": 13.5, "resistivity_times_mean_free_path_along_worst_axis_1e-16_ohm_m2": 13.6, "spin_polarisation_of_current_percent": 57}, "structure": {"cell": {"a": 3.993, "c": 12.822}, "sites": [["Sc", "2b", 0, 0, 0.25], ["Fe", "2a", 0, 0, 0], ["Fe", "4f", "1/3", "2/3", 0.072], ["Ge", "4f", "1/3", "2/3", 0.6217]], "relaxed_in": "r²SCAN", "starting_structure": "a calculated one from the Alexandria database"}, "ground_state": {"method": "r²SCAN", "program": "dft", "energy_above_hull_meV_per_atom": 42, "magnetic_order": "ferromagnetic", "kind_of_order_is_decided_in_this_method": false}, "notes_on_the_results": {"notes": ["The plasma frequency is 4.17 eV in the ab plane and 3.80 along c, with a root mean square of 4.05.", "The resistivity times λ is 13.5 × 10⁻¹⁶ Ω m² in the ab plane and 13.6 along c, with a harmonic mean of 13.5.", "The mean plasma frequency is 3.59 eV for the majority spin and 1.88 eV for the minority spin, which add in squares. In these sums the two spins have 0.22 and 0.38 states per eV and atom, with root-mean-square velocities of 5.69 and 2.30 × 10⁵ m/s. With one relaxation time, the current's spin polarisation is 57%, in favour of the majority spin.", "The remaining notes are on the crystal's structure and ground state.", "The magnetic order is undecided, since the lowest states are too close to rank with confidence."]}, "run_times": {"this_property": ["r²SCAN single point with band energies, 8 runs (12 atoms, 588 k-points, spin-polarised): from 24 s (bands at 57 k-points) to 55 s (bands at 320 k-points) on 16 vCPUs, summing to 5.2 min.", "BoltzTraP2, band interpolation and Boltzmann transport, 4 runs (12 atoms): from 23 s (21 bands, 648 irreducible k-points) to 26 s (21 bands, 280 irreducible k-points) on 4 vCPUs (AMD EPYC), summing to 97 s.", "Together these used 90 vCPU-minutes."]}}